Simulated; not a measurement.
{"formula": "MgCr2F12", "space_group": "P-1", "property": "Bader charges", "method": {"name": "r²SCAN+U+rVV10 (U = 1 eV on Cr), with Bader's analysis of the density", "program": "our DFT code", "known_error": "In our tests on over 100 crystals, our DFT code's and VASP's mean charges of an element differed by 0.01 e in the median, and by about 0.3 e at most, in perchlorates, where our DFT code's match a calculation with all the electrons."}, "notes": ["Sites are numbered by element in the order of the structure's list, and are given only where an element's atoms differ by 0.05 e or more.", "A Bader charge is not an oxidation state: in a salt it's usually smaller, and in an alloy it also counts how the atoms share the space.", "Our own script averages the atoms' charges, and gives any maximum of the density on a bond between two like atoms of a non-metal or metalloid to those atoms.", "The remaining notes are on the crystal's structure and ground state.", "In our tests on five chlorides and bromides, the gap in r²SCAN with a U was up to 1.5 eV too narrow. We have tested no fluoride, whose gap may be several eV too narrow.", "r²SCAN+U+rVV10 can choose the wrong magnetic order, or give one to a crystal that really has none."], "caution": "The crystal's structure or ground state is in some doubt; see the notes after the results.", "structure": {"cell": {"a": 4.777, "b": 4.816, "c": 8.798, "alpha": 89.82, "beta": 90.69, "gamma": 119.48}, "sites": [["Mg", "1a", 0, 0, 0], ["Cr", "2i", 0.3391, 0.6636, 0.2623], ["F", "2i", 0.0365, 0.6639, 0.361], ["F", "2i", 0.0452, 0.3469, 0.1343], ["F", "2i", 0.3133, 0.9494, 0.1316], ["F", "2i", 0.356, 0.3095, 0.8711], ["F", "2i", 0.3639, 0.0399, 0.6287], ["F", "2i", 0.3723, 0.3742, 0.3589]], "relaxed_in": "r²SCAN+U+rVV10 (U = 1 eV on Cr)", "starting_structure": "a calculated one from the Alexandria database"}, "values": {"mean_charges_e": {"Mg": 1.81, "Cr": 2.5, "F": -0.57}, "charges_of_unlike_sites_e": {"F1": -0.44, "F2": -0.69, "F3": -0.67, "F4": -0.67, "F5": -0.47, "F6": -0.45}, "mean_basin_volumes_Å3": {"Mg": 4.5, "Cr": 5.8, "F": 13.3}}, "ground_state": {"method": "r²SCAN+U+rVV10", "program": "our DFT code", "energy_above_hull_meV_per_atom": 0, "magnetic_order": "ferromagnetic", "kind_of_order_is_decided_in_this_method": false}, "notes_on_the_results": {"notes": ["The remaining notes are on the crystal's structure and ground state.", "The magnetic order is undecided, since the lowest states are too close to rank with confidence."]}, "run_times": {"this_property": ["Our DFT code, r²SCAN+U+rVV10 single point with Bader charges (15 atoms, 256 k-points, spin-polarised): 53 s on 16 vCPUs (AMD EPYC)."]}}